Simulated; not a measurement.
{"formula": "Ag2In2Te3S", "space_group": "C2", "property": "band gap under pressure", "method": {"name": "r²SCAN+rVV10, from cells of slightly less and more volume with the shape and atoms relaxed, at 0 K", "program": "dft", "known_error": "In our tests of r²SCAN on nine mostly stiff crystals without moments, the gap's dE/d ln V was on average 1.0 eV from the measured one and its dE/dP 7 meV per GPa, though a soft crystal's error per GPa can be many times that."}, "notes": ["The slopes leave out spin–orbit coupling, which can change them.", "The remaining notes are on the crystal's structure and ground state.", "r²SCAN+rVV10 puts Cu's and Ag's filled d levels too high, so such a compound's gap is typically 0.6 to 1.1 eV too narrow, and can close.", "With spin–orbit coupling a gap in r²SCAN+rVV10 is usually too narrow, so it needn't be nearer the real one than the gap without."], "caution": "Some of these results are doubtful; see the notes after them.", "values": {"gap_slope_with_pressure_meV_per_GPa": null, "gap_slope_with_log_volume_eV": null, "least_direct_gap_slope_with_log_volume_eV": null, "hydrostatic_bulk_modulus_GPa": 43.8}, "structure": {"cell": {"a": 13.753, "b": 6.366, "c": 6.272, "beta": 116.12}, "sites": [["Ag", "4c", 0.1113, 0, 0.8247], ["In", "4c", 0.1216, 0.4691, 0.3816], ["Te", "2a", 0, 0.735, 0], ["Te", "4c", 0.248, 0.2225, 0.2353], ["S", "2b", 0, 0.2532, 0.5]], "relaxed_in": "r²SCAN+rVV10", "starting_structure": "a calculated one, made by putting other elements into a structure from the Materials Project or the Crystallography Open Database and relaxing it with the learned potential PET-OMat"}, "ground_state": {"method": "r²SCAN+rVV10", "program": "dft", "energy_above_hull_meV_per_atom": 22, "band_gap_eV": 0.6, "band_gap_with_spin_orbit_eV": 0.49, "magnetic_order": "none"}, "notes_on_the_results": {"notes": ["With 2% less and more volume (steps of 0.02 in ln V), and the shape and atoms relaxed, the pressure changes by +0.87 and −0.88 GPa, which is a bulk modulus of 43.8 GPa. Each 1% of volume changes a by 0.36%, b by 0.22% and c by 0.40%, and the angles too.", "The r²SCAN+rVV10 gap changes by +58 meV when squeezed and by −45 meV when stretched. Those make no single slope. The squeezed side alone gives a dE/d ln V of −2.89 eV and the stretched side −2.27, and neither counts as a result.", "The least direct gap changes by +58 meV when squeezed and by −45 meV when stretched. Those make no single slope. The squeezed side alone gives a dE/d ln V of −2.89 eV and the stretched side −2.27, and neither counts as a result."]}, "run_times": {"this_property": ["r²SCAN+rVV10 relaxation in a fixed cell, 9 runs (8 atoms, 147 k-points): from 15 s (4 steps) to 30 s (5 steps) on 16 vCPUs (AMD EPYC), summing to 3.4 min.", "r²SCAN+rVV10 single point with band energies, 3 runs (8 atoms, 96 k-points, bands at 58 k-points): 6 to 10 s each on 16 vCPUs (AMD EPYC), summing to 23 s.", "Together these used 61 vCPU-minutes."]}}